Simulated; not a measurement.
{"formula": "VNi4P16", "space_group": "C2/c", "property": "electric field gradients and quadrupole couplings", "method": {"name": "r²SCAN", "program": "our DFT code", "known_error": "In our tests on 74 crystals, 83 quadrupole couplings of various elements lay typically 10% from the measured ones, and within 25% four times in five, though small ones can be far off."}, "notes": ["The gradients are for atoms at rest. Vzz is the tensor's principal value of largest size. A coupling is the size of eQVzz/h, for the isotope's tabulated quadrupole moment Q (Stone, IAEA, INDC(NDS)-0833, 2021). A site's number counts its element's sites in the structure's order."], "caution": "Some of these results are doubtful; see the notes after them.", "structure": {"cell": {"a": 19.513, "b": 5.65, "c": 11.069, "beta": 100.97}, "sites": [["V", "4e", 0, 0.1068, 0.25], ["Ni", "8f", 0.1063, 0.4051, 0.5744], ["Ni", "8f", 0.2496, 0.0566, 0.1289], ["P", "8f", 0.0038, 0.2337, 0.6078], ["P", "8f", 0.0603, 0.4458, 0.3668], ["P", "8f", 0.061, 0.2179, 0.0824], ["P", "8f", 0.1189, 0, 0.8373], ["P", "8f", 0.1405, 0.3705, 0.7812], ["P", "8f", 0.1412, 0.0371, 0.542], ["P", "8f", 0.2126, 0.4361, 0.0538], ["P", "8f", 0.2208, 0.1642, 0.3123]], "relaxed_in": "r²SCAN", "starting_structure": "a calculated one from the Materials Project"}, "values": {"sites": {"V": {"Vzz_1e21_V_per_m2": -2.16, "asymmetry": 0.26, "Vzz_axis": "at 51° to its shortest bond (to P)", "isotope": "51V", "quadrupole_coupling_size_MHz": 2.71, "highest_NQR_line_MHz": 0.577}, "Ni1": {"Vzz_1e21_V_per_m2": 0.88, "asymmetry": 0.57, "isotope": "61Ni", "quadrupole_coupling_size_MHz": 3.44, "highest_NQR_line_MHz": 1.81}, "Ni2": {"Vzz_1e21_V_per_m2": 2.39, "asymmetry": 0.8, "isotope": "61Ni", "quadrupole_coupling_size_MHz": 9.34, "highest_NQR_line_MHz": 5.15}, "P1": {"Vzz_1e21_V_per_m2": -5.32, "asymmetry": 0.77}, "P2": {"Vzz_1e21_V_per_m2": -4.65, "asymmetry": 0.66}, "P3": {"Vzz_1e21_V_per_m2": 4.51, "asymmetry": 0.89}, "P4": {"Vzz_1e21_V_per_m2": -5.3, "asymmetry": 0.24}, "P5": {"Vzz_1e21_V_per_m2": -4.86, "asymmetry": 0.89}, "P6": {"Vzz_1e21_V_per_m2": 4.93, "asymmetry": 0.98}, "P7": {"Vzz_1e21_V_per_m2": 2.31, "asymmetry": 0.82}, "P8": {"Vzz_1e21_V_per_m2": 5.1, "asymmetry": 0.86}}}, "ground_state": {"method": "r²SCAN", "program": "our DFT code", "energy_above_hull_meV_per_atom": 12, "magnetic_order": "none"}, "notes_on_the_results": {"notes": ["By Löwdin's projections, V's d orbitals hold 4.16 electrons, and dxy + dx²−y² − (dxz + dyz)/2 − dz² is −0.23, with z along the axis of Vzz. These counts move charge from anions to cations, so they compare only between sites with like neighbours, and to about 0.03 electron. A positive imbalance makes Vzz more positive, but uneven p orbitals, which aren't counted, often outweigh it.", "The gradient at Ni1 and Ni2 is less sure than the known error says. In our repeats of gradients over 0.3 × 10²¹ V/m² that passed our other checks, our DFT code's and VASP's sizes differed by over a quarter at 17 of 48 sites of Ni and 12 of 44 of Ir, against 4% of all others.", "At Ni1, Ni2, P1, P2, P3, P4, P5, P6, P7 and P8, a coarser mesh of k-points may change the gradient by up to a quarter, or by 0.04 × 10²¹ V/m² where it is small.", "Where the asymmetry is near 1, Vzz's sign and axis say little."]}, "run_times": {"this_property": ["Our DFT code, r²SCAN single point with electric field gradients, 2 runs (42 atoms): 32 s (96 k-points) and 55 s (200 k-points) on 16 vCPUs (AMD EPYC).", "Our DFT code, r²SCAN single point (42 atoms, 160 k-points): 72 s on 16 vCPUs (AMD EPYC).", "Together these used 42 vCPU-minutes."]}}